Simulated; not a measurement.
{"formula": "PbLaAgTe3", "space_group": "P2_1/m", "property": "Bader charges", "method": {"name": "r²SCAN+rVV10, with Bader's analysis of the density", "program": "our DFT code", "known_error": "In our tests on over 100 crystals, our DFT code's and VASP's mean charges of an element differed by 0.01 e in the median, and by about 0.3 e at most, in perchlorates, where our DFT code's match a calculation with all the electrons."}, "notes": ["Sites are numbered by element in the order of the structure's list, and are given only where an element's atoms differ by 0.05 e or more.", "A Bader charge is not an oxidation state: in a salt it's usually smaller, and in an alloy it also counts how the atoms share the space.", "Our own script averages the atoms' charges, and gives any maximum of the density on a bond between two like atoms of a non-metal or metalloid to those atoms.", "The values leave out spin–orbit coupling.", "The remaining notes are on the crystal's structure and ground state.", "r²SCAN+rVV10 puts Cu's and Ag's filled d levels too high, so such a compound's gap is typically 0.6 to 1.1 eV too narrow, and can close.", "With spin–orbit coupling a gap in r²SCAN+rVV10 is usually too narrow, so it needn't be nearer the real one than the gap without."], "values": {"mean_charges_e": {"Ag": 0.06, "Pb": 0.81, "La": 1.71, "Te": -0.86}, "charges_of_unlike_sites_e": {"Te1": -0.94, "Te2": -0.93, "Te3": -0.71}, "mean_basin_volumes_Å3": {"Ag": 21.1, "Pb": 26.4, "La": 23.9, "Te": 40.9}}, "structure": {"cell": {"a": 9.228, "b": 4.383, "c": 9.811, "beta": 102.24}, "sites": [["Ag", "2e", 0.0776, 0.25, 0.0776], ["Pb", "2e", 0.6622, 0.25, 0.6602], ["La", "2e", 0.1746, 0.25, 0.738], ["Te", "2e", 0.0887, 0.25, 0.3734], ["Te", "2e", 0.5895, 0.25, 0.3333], ["Te", "2e", 0.7563, 0.25, 0.0044]], "relaxed_in": "r²SCAN+rVV10", "starting_structure": "a calculated one from the Alexandria database"}, "ground_state": {"method": "r²SCAN+rVV10", "program": "our DFT code", "energy_above_hull_meV_per_atom": 35, "magnetic_order": "none"}, "run_times": {"this_property": ["Our DFT code, r²SCAN+rVV10 single point with Bader charges (12 atoms, 100 k-points): 8 s on 16 vCPUs (AMD EPYC)."]}}